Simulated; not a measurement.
{"formula": "Na3Rh3SnO8", "space_group": "R-3m", "property": "relaxed structure and formation energy", "method": {"name": "r²SCAN", "program": "dft", "known_error": "On oxides and halides in our tests, it missed measured formation enthalpies by 0.07 eV per atom and volumes by 1% on average. Its competing phases and elements may have used any of our builds. Put on one zero, their energies agreed within 0.13 meV per atom in nine of ten, but about one magnetic run in fifty ended in another state."}, "notes": ["A learned potential took the relaxation's first steps, and DFT finished it. No distortion of lower symmetry was looked for, except any that an order of spins or orbitals brings, so the crystal may be unstable against one.", "The values with spin–orbit coupling rest on a further run, with no atom moved. All the others leave it out.", "The hull is built from a list of measured and predicted phases of these elements, in the same method. Most of those were relaxed by a learned potential and then loosely by DFT, which in a few left the potential's cell as it was.", "In our tests the cohesive energies of 22 transition metals missed by 0.4 eV per atom on average, and a compound carries its elements' errors in proportion.", "A label such as O1 counts that element's sites, in the structure's order.", "The formation energy is relative to bcc Na, fcc Rh, grey Sn and O₂ molecules.", "Our list of phases has no other structure of this formula, so none was compared.", "In our tests on compounds of Rh, Ir, Pd, Pt or Au with oxygen or a halogen, the gap in r²SCAN was typically 30 to 50% narrower than HSE06's, which may itself be too wide."], "values": {"formation_energy_eV_per_atom": -1.413, "energy_above_hull_meV_per_atom": 41, "cohesive_energy_eV_per_atom": 4.45, "band_gap_eV": 1.64, "gap_is_direct": true, "least_direct_gap_eV": 1.64, "density_g_per_cm3": 5.85, "volume_Å3_per_atom": 11.82, "magnetic_order": "none", "formation_energy_with_spin_orbit_eV_per_atom": -1.414, "band_gap_with_spin_orbit_eV": 1.65, "least_direct_gap_with_spin_orbit_eV": 1.65, "dimensions_of_bonding": 3, "is_polar": false, "nearest_neighbours_Å": {"Rh–O": 2.07, "Sn–O": 2.08, "Na–O": 2.4}, "neighbours": {"Na": "6 O (4 at 2.40 and 2 at 2.42 Å) [NaO₆ octahedron, angles 80 to 100°]", "Rh": "6 O (2 at 2.07 and 4 at 2.08 Å) [RhO₆ octahedron, angles 84 to 96°]", "Sn": "6 O at 2.08 Å [SnO₆ octahedron, angles 84 to 96°]", "O1": "3 Rh at 2.07 Å and 3 Na at 2.42 Å", "O2": "1 Sn at 2.08 Å, 2 Rh at 2.08 Å and 2 Na at 2.40 Å"}, "shortest_distances_of_other_pairs_Å": {"Na–Na": 3.09, "Rh–Rh": 3.09, "Rh–Sn": 3.09, "Na–Rh": 3.22, "Na–Sn": 3.22}, "lowest_mixture_of_other_formulas": [{"formula": "NaRhO2", "space_group": "R-3m", "share_of_atoms": 0.8, "formation_energy_eV_per_atom": -1.351, "structure_is_from": "the Materials Project"}, {"formula": "SnO2", "space_group": "P4_2/mnm", "share_of_atoms": 0.2, "formation_energy_eV_per_atom": -1.869, "structure_is_from": "the Materials Project"}], "energy_above_that_mixture_meV_per_atom": 41}, "structure": {"cell": {"a": 6.184, "c": 16.062}, "sites": [["Na", "9d", 0.5, 0, 0.5], ["Rh", "9e", 0.5, 0, 0], ["Sn", "3a", 0, 0, 0], ["O", "6c", 0, 0, 0.2683], ["O", "18h", 0.1669, 0.8331, 0.6004]], "relaxed_in": "r²SCAN", "before_relaxation": {"source": "a calculated one from the Alexandria database", "space_group": "R-3m", "cell": {"a": 6.282, "c": 16.323}, "sites": [["Na", "9d", 0.5, 0, 0.5], ["Rh", "9e", 0.5, 0, 0], ["Sn", "3a", 0, 0, 0], ["O", "6c", 0, 0, 0.2693], ["O", "18h", 0.1663, 0.8337, 0.6007]]}}, "notes_on_the_results": {"notes": ["Through its 6 O, Na shares edges with 4 Na, 4 Rh and 2 Sn, and corners with 6 Rh. Through its 6 O, Rh shares edges with 4 Na, 4 Rh and 2 Sn, and corners with 6 Na. Through its 6 O, Sn shares edges with 6 Na and 6 Rh.", "No moments survive from a start with parallel spins.", "The band gap is direct, at the zone-boundary point k = (0, 0.5, 1). Here k is in the reciprocal axes of the conventional cell."]}, "run_times": {"relaxation_and_ground_state": ["The learned potential PET-MAD, first guess at the structure, which DFT may not use (15 atoms): 15 s on 4 vCPUs (AMD EPYC).", "r²SCAN single point, 3 runs (15 atoms): from 9 s (50 k-points) to 18 s (4×4×4 k-mesh, spin-polarised) on 4 vCPUs (Intel Xeon), summing to 42 s.", "r²SCAN relaxation (15 atoms, 4×4×4 k-mesh, 6 steps): 13 s on 4 vCPUs (Intel Xeon).", "r²SCAN single point with band energies, 3 runs (15 atoms, 4×4×4 k-mesh): from 14 s (bands at 22 k-points) to 17 s (bands at 28 k-points) on 4 vCPUs (Intel Xeon), summing to 48 s.", "r²SCAN+SOC single point with band energies (15 atoms, 50 k-points, bands at 8 k-points): 5 s on 16 vCPUs (AMD EPYC).", "Together these used 9.2 vCPU-minutes."]}}